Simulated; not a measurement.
{"fragment": "Hf(CH2)(CH3)", "formula": "HfC2H5", "face": "HfN(100)", "about": "Part of a network of reactions for the thermal atomic layer deposition of HfN on itself. The slab was cut from the crystal at rev-vdW-DF2's lattice (a = 4.529 Å), and is 6.9 Å thick, with its lowest 50% of atoms held and Hf and N outermost. In rev-vdW-DF2 it had the lowest surface energy of 6 endings with the film's own formula, of 6 low-index faces that aren't polar, each in its smallest cell. In rev-vdW-DF2's tests of this slab with Cl, CO and an adatom, a finer k-mesh than the energies' moved an energy of adsorption by up to 0.02 eV (1.1%), a wider cell (where the site was the same) by 0.01 eV (0.6%), and more held layers by 0.07 eV (3.0%), where the percentages are of those energies' mean size. Its low work function can bring the program's warning of density in the vacuum, but 7.5 Å more vacuum moved the energies of NH₃, NH₂ and Br by at most 0.001 eV (0.1% of their binding). Vibrations are taken on a rigid slab, so by the reduced mass the stretch of a bond to one of its N, other than H's, can be a quarter or more too low.", "method": "Plane-wave PAW DFT. rev-vdW-DF2 made the structures and vibrations, from starts that learned potentials proposed, and r²SCAN+rVV10, optB88-vdW and RPBE are single points on those structures. optB88-vdW is close kin to rev-vdW-DF2, so their agreement shows little, and RPBE has no dispersion, so it binds large fragments too weakly. A star marks what is adsorbed. Each fragment is alone in its cell on a clean face, where a film that grows is crowded and rough. Energies are electronic, with no zero-point energy unless they say so. The slab is Hf40N40, with its lowest 40 atoms held, in a cell of 1.03 nm² by 25 Å, with a dipole correction. Its k-mesh is 2×2 shifted for structures and 3×3 for energies, which are extrapolated from a Gaussian smearing of 0.2 eV. Each energy had a search for lower electronic states. rev-vdW-DF2's also tested for a magnet, and the other methods have spin only where it found one. Free molecules and solids were relaxed in rev-vdW-DF2 too, in cells and meshes of their own, and each method has one cutoff for them and the slab. Atoms count as bonded within 1.22 times the sum of their covalent radii plus 0.1 Å, and hollows of different stacking aren't told apart. Wavenumbers are with the slab held still, so by the reduced mass the stretch of a bond to one of its atoms is too low, by up to about half where that atom is much the lighter.", "search": "The learned potential PET-MAD relaxed 112 starts, which were made by docking it at random sites. It then tried 64 changes to the lowest. Another learned potential relaxed 144 more starts. DFT relaxed 2 of the proposed structures.", "known_errors": ["Against 9 binding energies of H, O and small molecules on Ru, Rh and Ir, derived from measurements, the mean absolute error was 0.33 eV (29% of the mean size) in rev-vdW-DF2, 0.49 (43%) in r²SCAN+rVV10, 0.33 (29%) in optB88-vdW and 0.29 (25%) in RPBE. In rev-vdW-DF2, all of them were too strong. RPBE's error is mostly that of NH₃ and two alkanes, which it binds too weakly or not at all. In rev-vdW-DF2, 7 differences between them of over 0.2 eV (0.61 on average) were 25% off, and 100% had the right sign. So rev-vdW-DF2 missed our pass mark (0.2 eV and 25%, with differences under 50% off and 85% right in sign). Trends between faces are barely tested. No measured case had a halogen, a precursor or a large ligand, or was on Mo or a compound.", "In all 26 whole reactions that were checked against tabulated enthalpies (of metal halides, carbonyls and RuO₄), all four methods put the way from the gaseous precursor to the film too far uphill, by a mean 1.6 to 1.9 eV a molecule (47% to 57% of the mean size). Their spread doesn't show this error, and how it's shared among the steps is unknown.", "A random 75 early fragments were searched again, about three times as hard and from another seed. In rev-vdW-DF2 that found a state over 0.1 eV lower (3% of a mean formation energy) in 6 of them, by at most 0.8 eV. The larger ones among them had had about 50 to 65 starts on PET-MAD, where later ones have 112."], "first_starts_that_became_something_else_on_PET-MAD": {"HfH(CH3)(CH)*": 2, "Hf(CH3)* + CH2*": 1, "Hf(C2H5)*": 1}, "formation_energy_eV": {"reaction": "Hf(solid) + 2 CH4(g) → Hf(CH2)(CH3)* + 1.5 H2(g)", "rev-vdW-DF2": 1.14, "r²SCAN+rVV10": 0.86, "optB88-vdW": 0.92, "RPBE": 2.0, "range": "1.14 eV, 93% of their mean size (0.28 eV without RPBE)", "signs": "agree"}, "in_rev-vdW-DF2": {"bonded": "Hf to 4 Hf and 1 N; C to 1 Hf (×2)", "bonds_to_the_slab_Å": {"Hf1–N(s)": [2.08], "Hf1–Hf(s)": [3.08, 3.11, 3.14, 3.15], "C2–Hf(s)": [2.31], "C5–Hf(s)": [2.46]}, "own_bonds_Å": {"Hf1–C2": 2.14, "C2–H3": 1.11, "C2–H4": 1.11, "Hf1–C5": 2.32, "Hf1–H6": 2.28, "C5–H6": 1.13, "Hf1–H7": 2.27, "C5–H7": 1.13, "C5–H8": 1.1}, "bader_charge_e": -0.54, "bader_charges_e": {"Hf1": 1.22, "C2": -1.03, "H3": -0.02, "H4": -0.02, "C5": -0.59, "H6": -0.06, "H7": -0.06, "H8": 0.03}, "work_function_eV": {"clean": 2.87, "with_it": 3.29}, "d_band_centre_of_the_bonded_atoms_when_clean_eV": 1.44, "largest_move_of_a_slab_atom_Å": 0.23, "wavenumbers_cm-1": "48 83 100 125 159 195 276 353 372 406 434 463 532 550 555 1099 1231 1405 1435 2642 2706 2885 2947 2990", "poses_and_their_eV_above_it_on_the_structures_mesh": [["Hf to 4 Hf and 1 N; C to 1 Hf (×2)", 0.0], ["Hf to 4 Hf and 1 N; C to 1 Hf", 0.5]], "structure_Å": "Hf1 0.00 0.00 2.05; C2 -1.90 0.95 2.36; H3 -2.70 0.33 2.80; H4 -1.92 1.96 2.81; C5 2.05 -1.01 2.45; H6 1.27 -1.64 2.98; H7 2.08 -0.01 2.98; H8 3.01 -1.48 2.73; Hf(s) 2.05 -1.02 -0.01; Hf(s) -1.08 -2.06 -0.05; Hf(s) 1.01 2.11 -0.05; Hf(s) -2.14 1.08 0.07; N(s) -0.04 0.03 -0.03"}, "run_times": ["a search for a fragment's poses with the learned potential PET-MAD (88 atoms): 343 s on 16 vCPUs (AMD EPYC).", "relaxations with a learned potential, and not DFT (88 atoms): 25 s on one shared H100.", "rev-vdW-DF2 relaxation of a slab, 3 runs (80 to 88 atoms): 41 to 393 s each on 16 vCPUs (AMD EPYC, Intel Xeon).", "rev-vdW-DF2 single point on a slab, with a search for lower electronic states, 3 runs (80 to 88 atoms): 50 to 700 s each on 16 vCPUs (AMD EPYC, Intel Xeon).", "r²SCAN+rVV10 single point on a slab, with a search for lower electronic states, 2 runs (80 to 88 atoms): 185 to 208 s each on 16 vCPUs (AMD EPYC).", "optB88-vdW single point on a slab, with a search for lower electronic states, 2 runs (80 to 88 atoms): 68 to 103 s each on 16 vCPUs (AMD EPYC).", "RPBE single point on a slab, with a search for lower electronic states, 2 runs (80 to 88 atoms): 60 to 234 s each on 16 vCPUs (AMD EPYC, Intel Xeon).", "rev-vdW-DF2 force constants of an adsorbate by finite differences in the DFT code, 2 runs (88 atoms): 681 s each on 16 vCPUs (AMD EPYC, Intel Xeon)."]}